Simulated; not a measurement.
{"formula": "Cs2Pt3O8", "space_group": "C2/m", "property": "Bader charges", "method": {"name": "r²SCAN, with Bader's analysis of the density", "program": "our DFT code", "known_error": "In our tests on over 100 crystals, our DFT code's and VASP's mean charges of an element differed by 0.01 e in the median, and by about 0.3 e at most, in perchlorates, where our DFT code's match a calculation with all the electrons."}, "notes": ["Sites are numbered by element in the order of the structure's list, and are given only where an element's atoms differ by 0.05 e or more.", "A Bader charge is not an oxidation state: in a salt it's usually smaller, and in an alloy it also counts how the atoms share the space.", "Our own script averages the atoms' charges, and gives any maximum of the density on a bond between two like atoms of a non-metal or metalloid to those atoms.", "Electrons between the atoms, as in an electride, count as an atom's unless the density has a maximum there.", "The values leave out spin–orbit coupling.", "The remaining notes are on the crystal's structure and ground state.", "Without a U, r²SCAN can turn an insulating oxide or halide with moments into a metal.", "r²SCAN can give a metal moments that are too large, or that the real one lacks, and can choose the wrong order."], "caution": "The crystal's structure or ground state is in some doubt; see the notes after the results.", "values": {"mean_charges_e": {"Cs": 0.9, "Pt": 1.72, "O": -0.87}, "charges_of_unlike_sites_e": {"O1": -0.9, "O2": -0.83, "O3": -0.87}, "mean_basin_volumes_Å3": {"Cs": 35.9, "Pt": 12.9, "O": 13.8}}, "structure": {"cell": {"a": 14.183, "b": 6.243, "c": 5.319, "beta": 107.57}, "sites": [["Cs", "4i", 0.2711, 0, 0.8126], ["Pt", "2a", 0, 0, 0], ["Pt", "4h", 0, 0.2554, 0.5], ["O", "4i", 0.074, 0, 0.3944], ["O", "4i", 0.4209, 0, 0.5535], ["O", "8j", 0.0751, 0.2224, 0.8772]], "relaxed_in": "r²SCAN", "starting_structure": "a calculated one from the Alexandria database"}, "ground_state": {"method": "r²SCAN", "program": "our DFT code", "energy_above_hull_meV_per_atom": 0, "magnetic_order": "antiferromagnetic", "kind_of_order_is_decided_in_this_method": false}, "notes_on_the_results": {"notes": ["The remaining notes are on the crystal's structure and ground state.", "The magnetic order is undecided, since the lowest states are too close to rank with confidence."]}, "run_times": {"this_property": ["Our DFT code, r²SCAN single point with Bader charges (26 atoms, 200 k-points, spin-polarised): 1.7 min on 16 vCPUs (Intel Xeon)."]}}